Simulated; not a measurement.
{"material": "amorphous Si₅₆B₂₃P₁₆Ge₅ oxide", "family": "silicate glasses and oxynitrides", "design": {"base": "Si", "second": "B", "second_percent": 23, "third": "P", "third_percent": 16, "fourth": "Ge", "fourth_percent": 5, "nitrogen": 0}, "nominal_atomic_percent": {"B": 7.76, "Ge": 1.69, "O": 66.27, "P": 5.4, "Si": 18.89}, "method": "One cell of this glass, which learned potentials quenched from the melt and DFT then relaxed. One cell's values scatter about the glass's. Springs kept the hot anions from pairing. So fast a quench leaves more disorder than a real glass has, and the composition may really crystallise or unmix. VASP then calculated the cells in r²SCAN+rVV10 at one k-point, without spin. A cell counts as relaxed if no force is over 0.15 eV/Å. A learned potential proposes how the ions follow a strain or a field, and directions in which it slides are pinned. That can leave one cell's modulus a fifth too high. The moduli are Voigt's averages, an upper bound. Neighbours are counted within 1.32 times the cation's usual distance to its three nearest anions, and their means are over the cations. The mean bond length averages each kind of bond's median. The formation energy is from the elements' crystals and molecules, whose runs had their own cutoff and k-meshes, with no correction. The electrons' responses are plain r²SCAN's. The spectrum is of independent electrons on a finer mesh, with the empty bands raised by HSE06's shift. Tauc's line is fitted where α is 30,000 to 200,000 per cm, and no gap is given where it ends well below the cells' lowest transitions. The index is at 633 nm, from ε∞ in a finite field, with that spectrum's dispersion.", "check_against_measurements": {"summary": "Against measurements on dense films and bulk glasses of oxides and oxynitrides, this method's mean error, and its root-mean-square error in a change, were: density 1% low and 5% (45 cases); Young's modulus 18% low and 21% (29 cases); index 1% high and 3% (34 cases); dielectric constant κ 3% low and 37% (76 cases); Tauc gap 13% low and 23% (31 cases, and 1 with no value). Over amorphous materials of all sorts, they were 1% high and 2% for 50 bond lengths, and 1% high and 13% for 53 coordination numbers. No formation energy or thermal conductivity was compared.", "properties": {"density": {"bar": "met", "least_change_taken_as_resolved": "12%"}, "Young's modulus": {"bar": "missed, with an error in a change of 21% (23% among films), against a bar of 11% and 64% for predicting no change", "least_change_taken_as_resolved": "26%"}, "refractive index": {"bar": "missed, with an error in a change of 4.1% among films, against a bar of 3.5% and 19% for predicting no change", "least_change_taken_as_resolved": "7%"}, "dielectric constant κ": {"bar": "missed, with an error in a change of 37% (45% among films), against a bar of 15% and 90% for predicting no change", "least_change_taken_as_resolved": "45%"}, "Tauc gap": {"bar": "missed, with an error in a change of 23%, against a bar of 9% and 39% for predicting no change", "least_change_taken_as_resolved": "26%"}, "mean bond length": {"bar": "missed, with an error in a change of 2.7% among films, against a bar of 2% and 22% for predicting no change", "least_change_taken_as_resolved": "4%"}, "mean coordination number": {"bar": "missed, with an error in a change of 13% (15% among films), against a bar of 10% and 69% for predicting no change", "least_change_taken_as_resolved": "17%"}}}, "atoms_in_the_cell": {"B": 8, "Ge": 1, "O": 67, "P": 6, "Si": 19}, "density_g_per_cm3": 2.103, "youngs_modulus_gpa": 45.863, "mean_coordination": 3.794, "mean_bond_length_angstrom": 1.565, "formation_energy_ev_per_atom": -2.696, "static_dielectric_constant": 3.685, "refractive_index": 1.449, "tauc_gap_ev": 7.216, "bulk_modulus_gpa": 18.216, "shear_modulus_gpa": 21.226, "electronic_dielectric_constant": 2.078, "hse06_gap_between_levels_at_gamma_ev": 6.017, "failures": [], "structure_from_the_learned_potential": {"cubic_cell_side_angstrom": 11.531, "positions_angstrom": {"B": [[4.023, 10.505, 3.282], [2.914, 8.365, 11.068], [1.762, 5.974, 5.531], [9.812, 9.986, 2.205], [9.647, 6.3, 7.526], [9.957, 3.344, 3.929], [2.088, 4.706, 0.971], [1.262, 3.702, 10.524]], "Ge": [[10.282, 10.591, 11.108]], "O": [[1.004, 5.193, 6.337], [10.506, 9.695, 1.079], [2.664, 11.47, 9.295], [2.115, 8.338, 0.643], [9.617, 4.142, 2.859], [8.488, 10.933, 0.178], [7.729, 1.845, 11.394], [10.586, 3.981, 4.97], [1.075, 4.104, 0.293], [7.067, 4.402, 3.227], [9.822, 11.227, 2.778], [6.043, 1.334, 4.792], [7.968, 8.744, 7.773], [10.532, 0.83, 11.159], [2.286, 4.265, 9.77], [0.62, 9.764, 5.331], [8.596, 6.464, 3.714], [6.196, 7.507, 6.421], [3.317, 4.908, 0.367], [4.915, 0.712, 8.805], [0.12, 2.845, 7.097], [4.021, 6.312, 7.011], [6.896, 2.583, 9.002], [8.392, 6.448, 6.849], [4.398, 3.015, 10.529], [2.634, 5.397, 4.683], [1.567, 7.335, 5.489], [9.152, 8.955, 2.871], [5.947, 4.587, 0.905], [7.493, 0.975, 2.701], [4.519, 4.904, 3.071], [10.226, 9.813, 7.184], [1.127, 8.516, 3.093], [4.169, 8.839, 6.864], [10.907, 0.964, 8.58], [4.479, 5.461, 9.787], [8.206, 8.418, 5.293], [6.029, 0.026, 0.407], [0.445, 10.372, 10.453], [10.677, 7.703, 4.654], [8.275, 11.482, 4.942], [0.506, 2.759, 9.992], [9.693, 2.015, 3.903], [1.945, 5.086, 2.252], [9.484, 2.826, 9.712], [10.225, 5.105, 7.391], [9.586, 9.532, 9.799], [9.395, 1.829, 6.698], [3.692, 10.153, 4.585], [4.138, 7.743, 11.141], [8.242, 5.779, 1.247], [6.518, 6.706, 10.927], [4.934, 11.445, 2.96], [7.763, 4.463, 10.56], [7.275, 0.09, 9.688], [3.365, 9.842, 2.295], [6.998, 0.753, 7.188], [0.031, 0.444, 6.35], [2.913, 2.037, 7.861], [5.967, 10.427, 5.826], [1.162, 9.96, 7.893], [3.603, 11.331, 6.934], [10.108, 7.368, 8.237], [5.341, 2.498, 2.492], [3.371, 7.24, 2.799], [5.337, 7.686, 8.745], [2.55, 8.924, 9.886]], "P": [[7.309, 0.286, 11.287], [3.7, 4.286, 10.468], [3.469, 0.748, 8.216], [10.758, 1.551, 7.127], [7.691, 7.806, 6.591], [4.798, 7.5, 7.289]], "Si": [[2.497, 8.481, 2.216], [6.483, 1.069, 8.651], [0.653, 8.326, 4.622], [9.205, 7.895, 4.044], [5.104, 6.91, 10.186], [8.401, 5.187, 2.75], [10.729, 1.845, 9.956], [9.562, 8.928, 8.354], [3.144, 5.688, 3.194], [1.631, 10.196, 9.432], [8.83, 0.68, 3.58], [7.947, 2.92, 10.177], [6.871, 0.265, 5.689], [5.939, 1.159, 3.157], [0.145, 10.385, 6.728], [4.379, 10.246, 6.032], [11.237, 4.269, 6.413], [7.119, 5.395, 0.151], [5.701, 4.061, 2.417]]}}, "structure_relaxed_by_dft": {"cubic_cell_side_angstrom": 11.549, "positions_angstrom": {"B": [[4.04, 10.505, 3.305], [2.82, 8.336, 11.056], [1.748, 6.023, 5.545], [9.828, 10.021, 2.172], [9.668, 6.341, 7.525], [9.996, 3.334, 3.942], [2.155, 4.648, 0.966], [1.358, 3.591, 10.535]], "Ge": [[10.281, 10.667, 11.088]], "O": [[1.022, 5.187, 6.334], [10.498, 9.745, 1.023], [2.889, 11.306, 9.306], [2.078, 8.385, 0.653], [9.63, 4.088, 2.846], [8.467, 11.002, 0.116], [7.702, 1.876, 11.368], [10.613, 4.019, 4.961], [1.158, 4.024, 0.278], [7.11, 4.476, 3.293], [9.85, 11.254, 2.763], [6.124, 1.287, 4.894], [7.98, 8.777, 7.726], [10.512, 0.887, 11.185], [2.448, 4.051, 9.803], [0.663, 9.861, 5.339], [8.736, 6.472, 3.673], [6.216, 7.486, 6.445], [3.402, 4.815, 0.377], [4.844, 1.058, 8.608], [0.035, 2.87, 7.125], [4.037, 6.295, 7.022], [7.034, 2.55, 8.908], [8.439, 6.492, 6.808], [4.646, 3.01, 10.58], [2.617, 5.494, 4.663], [1.525, 7.385, 5.554], [9.172, 8.984, 2.834], [5.986, 4.571, 0.979], [7.53, 0.991, 2.782], [4.544, 4.951, 3.113], [10.241, 9.809, 7.14], [1.156, 8.557, 3.128], [4.22, 8.821, 6.914], [10.76, 1.018, 8.59], [4.503, 5.431, 9.815], [8.162, 8.412, 5.231], [6.068, 0.109, 0.631], [0.46, 10.525, 10.442], [10.688, 7.835, 4.692], [8.362, 11.45, 4.978], [0.54, 2.718, 9.974], [9.761, 1.997, 3.957], [1.992, 5.098, 2.221], [9.527, 2.959, 9.818], [10.255, 5.152, 7.391], [9.608, 9.613, 9.762], [9.303, 1.929, 6.701], [3.735, 10.042, 4.584], [4.045, 7.71, 11.107], [8.288, 5.74, 1.228], [6.469, 6.729, 11.031], [4.922, 11.497, 3.071], [7.653, 4.493, 10.527], [6.988, 0.077, 9.806], [3.38, 9.888, 2.285], [7.071, 0.514, 7.284], [11.428, 0.499, 6.35], [2.531, 1.779, 7.804], [6.032, 10.349, 5.777], [1.143, 10.114, 7.89], [3.707, 11.307, 6.894], [10.099, 7.401, 8.267], [5.387, 2.53, 2.638], [3.387, 7.276, 2.753], [5.369, 7.637, 8.768], [2.399, 8.841, 9.864]], "P": [[7.254, 0.331, 11.36], [3.835, 4.207, 10.517], [3.414, 0.686, 8.149], [10.653, 1.61, 7.14], [7.704, 7.824, 6.556], [4.828, 7.467, 7.313]], "Si": [[2.501, 8.529, 2.213], [6.455, 1.075, 8.638], [0.665, 8.405, 4.658], [9.237, 7.939, 4.02], [5.089, 6.897, 10.219], [8.462, 5.187, 2.747], [10.722, 1.899, 9.982], [9.568, 8.965, 8.334], [3.161, 5.73, 3.183], [1.638, 10.221, 9.434], [8.888, 0.674, 3.621], [7.953, 2.962, 10.166], [6.952, 0.172, 5.737], [5.974, 1.159, 3.246], [0.114, 10.471, 6.716], [4.444, 10.181, 6.017], [11.247, 4.299, 6.414], [7.109, 5.399, 0.175], [5.742, 4.091, 2.506]]}}, "run_times": ["melt and quench on the learned potential PET-MAD-S 1.6 (with VASP's single points, to correct its pressure), 6 runs (98 to 104 atoms): 10,829 to 18,077 s each on 4 vCPUs (AMD EPYC).", "r²SCAN+rVV10 relaxation in VASP, 6 runs (98 to 104 atoms): 428 to 3,173 s each on 16 vCPUs (AMD EPYC, Intel Xeon).", "r²SCAN response to a field in VASP, 4 runs (98 to 103 atoms): 1,291 to 1,854 s each on 16 vCPUs (AMD EPYC, Intel Xeon).", "r²SCAN response to a field in VASP (again, by damped steps, as the Born charges had missed their sum rule), 3 runs (98 to 103 atoms): 1,855 to 3,766 s each on 16 vCPUs (AMD EPYC, Intel Xeon).", "r²SCAN+rVV10 force constants in VASP, 4 runs (98 to 103 atoms): 1,268 to 1,787 s each on 16 vCPUs (AMD EPYC, Intel Xeon).", "r²SCAN+rVV10 elastic constants in VASP, 6 runs (98 to 104 atoms): 1,467 to 2,840 s each on 16 vCPUs (AMD EPYC, Intel Xeon).", "HSE06 levels in VASP, 4 runs (98 to 103 atoms): 116 to 231 s each on 16 vCPUs (AMD EPYC, Intel Xeon).", "r²SCAN optical spectrum in VASP, 4 runs (98 to 103 atoms): 625 to 752 s each on 16 vCPUs (AMD EPYC, Intel Xeon)."]}